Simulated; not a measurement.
{"formula": "Mn2Co2Ni2InAl", "space_group": "P-4m2", "property": "magnetic moments under pressure", "method": {"name": "r²SCAN, from cells of slightly less and more volume with the shape and atoms relaxed, at 0 K", "program": "dft", "known_error": "In our tests of r²SCAN on three strongly magnetic metals, the net moment's fall with pressure was within 12% of the measured one in two of them, but three times too small in YFe₂, and in 29 crystals whose d ln m/d ln V was 1 or more, another meta-GGA found no magnetic order in half, and typically differed by a factor of two in the rest."}, "notes": ["The remaining notes are on the crystal's structure and ground state.", "r²SCAN puts the magnetic metals Cr, Fe and Co too low in energy beside many of their compounds, so one that has been made can seem unstable, most of all where that element is among its competing phases.", "r²SCAN can give a metal moments that are too large, or that the real one lacks, and can choose the wrong order."], "values": {"log_moment_slope_with_log_volume": 0.43, "hydrostatic_bulk_modulus_GPa": 160}, "structure": {"cell": {"a": 4.134, "c": 5.922}, "sites": [["Mn", "1a", 0, 0, 0], ["Mn", "1c", 0.5, 0.5, 0.5], ["Co", "2g", 0, 0.5, 0.2657], ["Ni", "2g", 0, 0.5, 0.7335], ["In", "1b", 0.5, 0.5, 0], ["Al", "1d", 0, 0, 0.5]], "relaxed_in": "r²SCAN", "starting_structure": "a calculated one from the Open Quantum Materials Database"}, "ground_state": {"method": "r²SCAN", "program": "dft", "energy_above_hull_meV_per_atom": 42, "magnetic_order": "ferromagnetic"}, "notes_on_the_results": {"notes": ["With 2% less and more volume (steps of 0.02 in ln V), and the shape and atoms relaxed, in the same magnetic order, the pressure changes by +3.38 and −3.03 GPa, which is a bulk modulus of 160 GPa. Each 1% of volume changes a by 0.33% and c by 0.33%.", "The integral of the spin density's size, which is 1.50 μB per atom, changes by −0.82% when squeezed and by +0.89% when stretched, so d ln m/d ln V is 0.43. The net moment changes by −0.043 and +0.057 μB per formula unit."]}, "run_times": {"this_property": ["r²SCAN relaxation in a fixed cell, 5 runs (8 atoms, 864 k-points, spin-polarised): from 27 s (1 step) to 48 s (4 steps) on 16 vCPUs (Intel Xeon), summing to 3.2 min."]}}